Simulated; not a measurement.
{"formula": "AuGaTe2", "space_group": "Ibam", "property": "Mössbauer parameters", "of": {"nucleus": "197Au"}, "method": {"name": "r²SCAN+rVV10", "program": "dft", "known_error": "Those of linear gold(I) were 11 to 38% too small, and those of square-planar gold(III) up to 1.9 mm/s off, most of all where the measured one is near zero."}, "notes": ["Spin–orbit coupling is left out, which can move the gradients at and beside Au and Te. In our tests it moved some heavy elements' by next to nothing, and Bi's in Bi₂Se₃ by over half."], "caution": "The crystal's structure or ground state is in some doubt; see the notes after the results.", "values": {"sites": {"Au": {"isomer_shift_mm_per_s": null, "quadrupole_splitting_mm_per_s": -4.36, "Vzz_1e21_V_per_m2": -41.1, "asymmetry": 0.01, "Vzz_axis": "towards a neighbouring Te"}}}, "structure": {"cell": {"a": 7.193, "b": 9.606, "c": 6.633}, "sites": [["Au", "4c", 0, 0, 0], ["Ga", "4b", 0.5, 0, 0.25], ["Te", "8j", 0.2017, 0.347, 0]], "relaxed_in": "r²SCAN+rVV10", "starting_structure": "a guess, made by putting other elements into another crystal's structure, and relaxing or resizing it with learned potentials"}, "ground_state": {"method": "r²SCAN+rVV10", "program": "dft", "energy_above_hull_meV_per_atom": 3, "magnetic_order": "none"}, "notes_on_the_results": {"notes": ["The parameters are for atoms at rest. Velocities are for the γ ray of 77.3 keV. The splitting has the sign of eQVzz, for the ground level's tabulated quadrupole moment Q of +547 mb (Stone, IAEA, INDC(NDS)-0833, 2021).", "At Au the isomer shift comes out as +2.02 mm/s.", "By Löwdin's projections in the DFT code, Au's d orbitals hold 9.77 electrons, and dxy + dx²−y² − (dxz + dyz)/2 − dz² is +0.16, with z along the axis of Vzz. These counts move charge from anions to cations, so they compare only between sites with like neighbours, and to about 0.03 electron. A positive imbalance makes Vzz more positive, but uneven p orbitals, which aren't counted, often outweigh it.", "The isomer shift is against a source in Pt, from the density at the nucleus by a straight line that is fitted to the measured shifts of 12 sites. It misses those by nearly a fifth of their range, so the shift isn't given as a value.", "The remaining notes are on the crystal's structure and ground state.", "The ground state's bands, in r²SCAN+rVV10, touch or overlap only slightly, and that functional can close a real gap."]}, "run_times": {"this_property": ["r²SCAN+rVV10 single point with electric field gradients (8 atoms, 1,728 k-points): 2.2 min on 4 vCPUs (Intel Xeon).", "r²SCAN+rVV10 single point with electric field gradients on a coarser k-mesh as a check (8 atoms, 10×10×10 k-mesh): 25 s on 4 vCPUs (AMD EPYC).", "r²SCAN+rVV10 single point (8 atoms, 384 k-points): 41 s on 4 vCPUs (AMD EPYC).", "Together these used 13 vCPU-minutes."]}}